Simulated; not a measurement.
{"formula": "Ca3Ni2In3", "space_group": "C2/m", "property": "relaxed structure and formation energy", "method": {"name": "r²SCAN", "program": "dft", "known_error": "On alloys and other crystals with few anions or none in our tests, it missed measured formation enthalpies by 0.05 eV per atom and volumes by 1.5% on average. Its competing phases and elements may have used any of our builds. Put on one zero, their energies agreed within 0.13 meV per atom in nine of ten, but about one magnetic run in fifty ended in another state."}, "notes": ["A learned potential took the relaxation's first steps, and DFT finished it. No distortion of lower symmetry was looked for, except any that an order of spins or orbitals brings, so the crystal may be unstable against one.", "The hull is built from a list of measured and predicted phases of these elements, in the same method. Most of those were relaxed by a learned potential and then loosely by DFT, which in a few left the potential's cell as it was.", "In our tests the cohesive energies of 22 transition metals missed by 0.4 eV per atom on average, and a compound carries its elements' errors in proportion.", "The states at the Fermi level are averaged over about 0.1 eV.", "A label such as Ca1 counts that element's sites, in the structure's order.", "The formation energy is relative to fcc Ca, ferromagnetic fcc Ni and tetragonal In.", "Our list of phases has no other structure of this formula, so none was compared."], "values": {"formation_energy_eV_per_atom": -0.413, "energy_above_hull_meV_per_atom": 26, "cohesive_energy_eV_per_atom": 3.26, "band_gap_eV": 0.0, "states_at_fermi_level_per_eV_per_atom": 0.45, "unenhanced_sommerfeld_coefficient_mJ_per_K2_per_mol_of_atoms": 1.06, "density_g_per_cm3": 5.09, "volume_Å3_per_atom": 23.74, "magnetic_order": "none", "dimensions_of_bonding": 3, "is_polar": false, "nearest_neighbours_Å": {"Ni–Ni": 2.49, "Ni–In": 2.56, "Ca–Ni": 2.71, "Ca–In": 3.21}, "neighbours": {"Ca1": "8 In (4 at 3.21 and 4 at 3.37 Å), 4 Ca (2 at 3.78 and 2 at 3.88 Å) and 2 Ni at 3.88 Å", "Ca2": "4 Ni (1 at 2.71, 1 at 2.97 and 2 at 3.20 Å), 7 In at 3.35 to 3.60 Å and 4 Ca (1 at 3.78, 1 at 3.88 and 2 at 3.91 Å)", "Ni": "2 Ni at 2.49 Å, 3 In (2 at 2.56 and 1 at 2.60 Å) and 4 Ca (1 at 2.71, 1 at 2.97 and 2 at 3.20 Å)", "In1": "8 Ca (4 at 3.37 and 4 at 3.49 Å) and 4 In (2 at 3.56 and 2 at 3.60 Å) [distorted cuboctahedron]", "In2": "3 Ni (2 at 2.56 and 1 at 2.60 Å), 7 Ca at 3.21 to 3.60 Å and 2 In at 3.56 and 3.60 Å"}, "lowest_mixture_of_other_formulas": [{"formula": "CaIn", "space_group": "I4/mmm", "share_of_atoms": 0.75, "formation_energy_eV_per_atom": -0.586, "structure_is_from": "the Materials Project"}, {"formula": "Ni", "share_of_atoms": 0.25}], "energy_above_that_mixture_meV_per_atom": 26}, "structure": {"cell": {"a": 17.438, "b": 4.206, "c": 5.254, "beta": 99.72}, "sites": [["Ca", "2a", 0, 0, 0], ["Ca", "4i", 0.1622, 0, 0.577], ["Ni", "4i", 0.2255, 0, 0.0854], ["In", "2d", 0, 0.5, 0.5], ["In", "4i", 0.3586, 0, 0.9264]], "relaxed_in": "r²SCAN", "before_relaxation": {"source": "a calculated one from the Alexandria database", "space_group": "C2/m", "cell": {"a": 17.463, "b": 4.276, "c": 5.285, "beta": 99.69}, "sites": [["Ca", "2a", 0, 0, 0], ["Ca", "4i", 0.1633, 0, 0.5775], ["Ni", "4i", 0.2252, 0, 0.0883], ["In", "2d", 0, 0.5, 0.5], ["In", "4i", 0.3594, 0, 0.9251]]}}, "notes_on_the_results": {"notes": ["The relaxed crystal is itself among the listed phases, one from Alexandria.", "No lower state came from starting with parallel or opposed spins."]}, "run_times": {"relaxation_and_ground_state": ["The learned potential PET-OMat, first guess at the structure, which DFT may not use (8 atoms): 8 s on 4 vCPUs (AMD EPYC).", "r²SCAN single point, 4 runs (8 atoms): from 12 s (196 k-points, light settings) to 17 s (60 k-points, spin-polarised) on 4 vCPUs (AMD EPYC), summing to 54 s.", "r²SCAN single point, 9 runs: from 8 s (8 atoms, 196 k-points, spin-polarised, light settings) to 16 s (16 atoms, 98 k-points, spin-polarised, light settings) on 16 vCPUs (AMD EPYC), summing to 1.7 min.", "r²SCAN relaxation, 2 runs (8 atoms): 15 s (216 k-points, 7 steps) and 25 s (512 k-points, 6 steps) on 16 vCPUs (AMD EPYC).", "r²SCAN single point with band energies (8 atoms, 240 k-points, bands at 311 k-points): 18 s on 16 vCPUs (AMD EPYC).", "Together these used 47 vCPU-minutes."]}}